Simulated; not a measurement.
{"formula": "C4H12N4O6", "space_group": "C2/c", "property": "effective masses", "method": {"name": "r²SCAN+rVV10 without spin–orbit coupling or phonons, as the bare bands' conductivity masses, averaged over each edge's carriers at 300 K", "program": "The DFT code and BoltzTraP2 26.3.1"}, "notes": ["A carrier's mass is the harmonic mean over directions.", "The distance to the next band is the least at one k-point, among the states within 0.1 eV of the edge.", "A density-of-states mass gives the effective density of states at 300 K, and can lie under the conductivity mass where a band isn't parabolic.", "Values are capped at 50 mₑ. A heavier mass is only rough, and the interpolation's noise can make it far too light.", "Coordinates of k are in the reciprocal axes of the conventional cell.", "The remaining notes are on the crystal's structure and ground state.", "In a crystal of molecules, the gap in r²SCAN+rVV10 was typically 35 to 45% narrower than by G₀W₀ in our tests."], "values": {"electron_mass_mₑ": 5.4, "electron_masses_by_direction_mₑ": {"along b": 3.8, "along c": 4.2, "normal to the bc plane": 20}, "electron_density_of_states_mass_mₑ": 5.0, "effective_density_of_conduction_states_at_300_K_per_cm3": 2.8e+20, "conduction_bottom_at": "zone-boundary point k = (1, 0, 0)", "distance_to_the_next_conduction_band_eV": 0.0, "hole_mass_mₑ": 37, "hole_masses_by_direction_mₑ": {"along b": 19, "normal to the bc plane": 44, "along c": "over 50"}, "hole_density_of_states_mass_mₑ": 20, "effective_density_of_valence_states_at_300_K_per_cm3": 2.2e+21, "valence_top_at": "near k = (0, 0.44, 0)", "distance_to_the_next_valence_band_eV": 0.0}, "structure": {"cell": {"a": 14.353, "b": 5.811, "c": 11.765, "beta": 118.67}, "sites": [["C", "8f", 0.1677, 0.1847, 0.3733], ["C", "8f", 0.2413, 0.1636, 0.6103], ["H", "8f", 0.0837, 0.1055, 0.4683], ["H", "8f", 0.0962, 0.2312, 0.2851], ["H", "8f", 0.1222, 0.3841, 0.4833], ["H", "8f", 0.1841, 0.0025, 0.3692], ["H", "8f", 0.2207, 0.1966, 0.6866], ["H", "8f", 0.2399, 0.5181, 0.3895], ["O", "8f", 0.028, 0.0888, 0.6268], ["O", "8f", 0.0462, 0.46, 0.643], ["O", "8f", 0.1115, 0.3084, 0.9575], ["N", "8f", 0.0119, 0.7131, 0.3951], ["N", "8f", 0.1461, 0.2146, 0.4842]], "relaxed_in": "r²SCAN+rVV10", "starting_structure": "a measured one from the Crystallography Open Database"}, "ground_state": {"method": "r²SCAN+rVV10", "program": "dft", "energy_above_hull_meV_per_atom": 434, "magnetic_order": "none"}, "notes_on_the_results": {"notes": ["Holes, whose edge lies at a point near k = (0, 0.44, 0): 19.1 mₑ along b, 44.0 normal to the bc plane and 180 along c, with a harmonic mean of 37.2. Their density-of-states mass, with all bands and valleys, is 19.9 mₑ. At the edge's own wavevector, the next band lies 0.04 eV lower. Among the states within 0.1 eV of the edge, that vertical distance falls to zero.", "The remaining notes are on the crystal's structure and ground state.", "Its volume ends 7% smaller than in the measured structure from which it began. The calculation leaves out thermal and zero-point expansion."], "on_the_method": {"known_error": "We have no test on crystals of molecules or on bands as narrow as its electrons' and holes', whose masses depend strongly on the functional, and whose real carriers often hop as small polarons."}}, "run_times": {"this_property": ["r²SCAN+rVV10 single point with band energies, 6 runs (52 atoms, 24 k-points): from 9 s (bands at 1 k-point) to 54 s (bands at 320 k-points) on 16 vCPUs, summing to 3.1 min.", "BoltzTraP2, band interpolation and Boltzmann transport (52 atoms, 8 bands, 325 irreducible k-points): 4 s on 4 vCPUs (AMD EPYC).", "Together these used 50 vCPU-minutes."]}}